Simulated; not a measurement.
{"series": "S in place of Te at the dislocations of ZnTe", "what_changes": "the dislocation", "about": "These values are gathered from the members' own records, and the series may have further members that aren't given here. A pair of members is compared in the methods that have both. The methods disagree on it if two put it in opposite orders, each by more than any stated margin, and it's otherwise too close to tell if one is within that margin. Signs are counted likewise. A percentage is null where the mean size is within the margin. Agreement between methods doesn't show that they're right.", "quantities": [{"quantity": "the binding energy at the best place found, with the Fermi level at mid-gap unless a note says otherwise, in eV (positive for attraction)", "methods_and_checks": ["Plane-wave PAW DFT, on periodic arrays of dislocations 1 to 4 nm apart. r²SCAN relaxed the structures, and the other methods are single points. This kind of calculation missed its small check against measurements. In Si, r²SCAN binds neutral O 44% and neutral B 90% more strongly than measured, and neutral Au 53% more weakly, though measurements average over sites. A weaker check of sites, mostly against images of nitride alloys, passed with 9 of 10: in eight cases in GaN, AlN and diamond (four from one experiment) r²SCAN puts the solute on the observed side of the core, as its size alone would, and in GaN it picks the dislocation that gathers more Al, but not the one that gathers more Mg. Binding energies in other hosts, and the charge levels, are unchecked."], "members": [{"member": "30° Shockley partial (Te core)", "r²SCAN": 0.3, "HSE06": 0.28, "dielectric-dependent r²SCAN hybrid": 0.31}, {"member": "30° Shockley partial (Zn core)", "r²SCAN": 0.2, "HSE06": 0.2, "dielectric-dependent r²SCAN hybrid": 0.21}, {"member": "perfect screw dislocation (glide set)", "r²SCAN": 0.28, "HSE06": 0.25, "dielectric-dependent r²SCAN hybrid": 0.29}], "agreement": {"margin": 0.03, "all methods": {"on_each_member's_sign": {"agree": 3, "disagree": 0}, "on_each_pair's_order": {"agree": 2, "disagree": 0, "too_close_to_tell": 1}}, "HSE06 against r²SCAN": {"on_each_member's_sign": {"agree": 3, "disagree": 0}, "on_each_pair's_order": {"agree": 2, "disagree": 0, "too_close_to_tell": 1}, "mean_difference": -0.0167, "mean_absolute_difference_as_percent_of_the_mean_size": 6.4, "mean_absolute_difference_in_changes_between_members_as_percent_of_their_mean_size": 30.0}, "dielectric-dependent r²SCAN hybrid against r²SCAN": {"on_each_member's_sign": {"agree": 3, "disagree": 0}, "on_each_pair's_order": {"agree": 2, "disagree": 0, "too_close_to_tell": 1}, "mean_difference": 0.01, "mean_absolute_difference_as_percent_of_the_mean_size": 3.8, "mean_absolute_difference_in_changes_between_members_as_percent_of_their_mean_size": 0.0}}}]}